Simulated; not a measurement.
{"formula": "TaVO5", "space_group": "Pnma", "property": "refractive index and optical absorption", "method": {"name": "r²SCAN by independent particles, moved to HSE06's gap, without excitons, local fields, phonons or spin–orbit coupling", "program": "dft", "known_error": "In our tests on 54 crystals with direct gaps over 1.2 eV, it missed the refractive index measured below the gap by 3% on average, while Abbe numbers were about a quarter too high, and absorption near the edge was often only half the measured."}, "notes": ["The onsets share the error of HSE06's gap. In our tests on 25 oxides of early transition metals to which it gave 2 to 4 eV, HSE06 missed the measured gap, mostly an edge of absorption, by 0.4 eV on average, and was usually too wide.", "The remaining notes are on the crystal's structure and ground state.", "In our tests on thirteen oxides of pentavalent V, the gap in r²SCAN was from 13% narrower than the measured one to 30% wider, and more often wider."], "values": {"refractive_index_at_long_wavelengths": 2.04, "electronic_permittivity": 4.15, "refractive_index_at_589_nm": 2.12, "refractive_index_at_589_nm_by_polarisation": {"along a": 2.12, "along b": 2.13, "along c": 2.11}, "birefringence_at_long_wavelengths": 0.019, "birefringence_at_589_nm": 0.018, "abbe_number": 17, "onset_of_direct_absorption_at_1_per_μm_eV": 3.98, "onset_above_band_gap_eV": 0.43, "onset_of_direct_absorption_at_10_per_μm_eV": 4.32, "direct_absorption_at_589_nm_per_μm": 0, "efficiency_of_an_ideal_solar_cell_0.5_μm_thick_by_direct_absorption_percent": 0.2}, "structure": {"cell": {"a": 11.896, "b": 5.549, "c": 6.975}, "sites": [["Ta", "4c", 0.0586, 0.25, 0.1573], ["V", "4c", 0.3456, 0.25, 0.9701], ["O", "4a", 0, 0, 0], ["O", "4c", 0.2046, 0.25, 0.0276], ["O", "4c", 0.4233, 0.25, 0.1767], ["O", "8d", 0.1238, -0.0006, 0.3417]], "relaxed_in": "r²SCAN", "starting_structure": "a measured one from the Crystallography Open Database"}, "ground_state": {"method": "r²SCAN", "program": "dft", "energy_above_hull_meV_per_atom": 0, "magnetic_order": "none"}, "notes_on_the_results": {"notes": ["Every transition is moved up by 0.99 eV, which makes the least direct gap 3.58 eV, as in HSE06. The band gap in HSE06 is 3.56 eV, and without phonons nothing is absorbed between the two.", "The transition across r²SCAN's least direct gap, at Γ, is forbidden or nearly so: its Kane energy 2|p|²/m is under 0.01 eV. The first transition at that point whose mean Kane energy is 1 eV or more lies 0.66 eV higher.", "Direct absorption that is under 1 per μm, but can still matter in a thick piece, begins at the least direct gap of 3.58 eV.", "Some polarisation reaches 1 per μm at 3.89 eV, and at 4.02 eV all of them do, a spread of 0.13 eV. By axis, it is first reached at 3.89 eV along a, 4.02 eV along b and 3.99 eV along c.", "Up to 11 eV, the mean ε₂, smoothed, has peaks of 7.0 at 5.8 eV and 3.9 at 8.7 eV."]}, "run_times": {"this_property": ["HSE06 single point with band energies (28 atoms, 24 k-points, bands at 1 k-point): 83 s on 16 vCPUs (AMD EPYC).", "r²SCAN single point with independent-particle optics, 2 runs (28 atoms, 40 k-points): 27 s (1 k-point for the optics, 87 empty bands) and 19 min (134 empty bands) on 4 vCPUs (AMD EPYC).", "Together these used 1.7 vCPU-hours."]}}